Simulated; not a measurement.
{"formula": "LiGdNiSn", "space_group": "F-43m", "property": "relaxed structure and formation energy", "method": {"name": "r²SCAN", "program": "dft", "known_error": "On alloys and other crystals with few anions or none in our tests, it missed measured formation enthalpies by 0.05 eV per atom and volumes by 1.5% on average. Its competing phases and elements may have used any of our builds. Put on one zero, their energies agreed within 0.13 meV per atom in nine of ten, but about one magnetic run in fifty ended in another state."}, "notes": ["A learned potential took the relaxation's first steps, and DFT finished it. No distortion of lower symmetry was looked for, except any that an order of spins or orbitals brings, so the crystal may be unstable against one.", "The values with spin–orbit coupling rest on a further run, with no atom moved and the spins started along c. All the others leave it out.", "The hull is built from a list of measured and predicted phases of these elements, in the same method. Most of those were relaxed by a learned potential and then loosely by DFT, which in a few left the potential's cell as it was.", "In our tests the cohesive energies of 22 transition metals missed by 0.4 eV per atom on average, and a compound carries its elements' errors in proportion.", "Our list of phases has no other structure of this formula, so none was compared.", "Its gap is called direct or indirect in the zone of the magnetic cell, which is twice as large as the crystal's primitive cell and folds its bands.", "In an intermetallic compound, boride, carbide or silicide of a transition metal, the gap in r²SCAN can be too wide as well as too narrow.", "r²SCAN can choose the wrong magnetic order, or give one to a crystal that really has none."], "structure": {"cell": {"a": 6.564}, "sites": [["Li", "4a", 0, 0, 0], ["Gd", "4c", 0.25, 0.25, 0.25], ["Ni", "4b", 0.5, 0.5, 0.5], ["Sn", "4d", 0.75, 0.75, 0.75]], "relaxed_in": "r²SCAN", "before_relaxation": {"source": "a calculated one from the Open Quantum Materials Database", "space_group": "F-43m", "cell": {"a": 6.577}, "sites": [["Li", "4a", 0, 0, 0], ["Gd", "4c", 0.25, 0.25, 0.25], ["Ni", "4b", 0.5, 0.5, 0.5], ["Sn", "4d", 0.75, 0.75, 0.75]]}}, "values": {"formation_energy_eV_per_atom": -0.572, "energy_above_hull_meV_per_atom": 0, "cohesive_energy_eV_per_atom": 3.95, "band_gap_eV": 0.52, "gap_is_direct": false, "least_direct_gap_eV": 0.89, "density_g_per_cm3": 8.02, "volume_Å3_per_atom": 17.67, "magnetic_order": "antiferromagnetic", "kind_of_order_is_decided_in_this_method": true, "net_moment_μB_per_formula_unit": 0.0, "formation_energy_with_spin_orbit_eV_per_atom": -0.574, "band_gap_with_spin_orbit_eV": 0.51, "dimensions_of_bonding": 3, "is_polar": false, "nearest_neighbours_Å": {"Gd–Ni": 2.84, "Li–Gd": 2.84, "Li–Sn": 2.84}, "neighbours": {"Li": "4 Gd at 2.84 Å, 4 Sn at 2.84 Å and 6 Ni at 3.28 Å", "Gd": "4 Ni at 2.84 Å, 4 Li at 2.84 Å and 6 Sn at 3.28 Å", "Ni": "4 Gd at 2.84 Å, 4 Sn at 2.84 Å and 6 Li at 3.28 Å", "Sn": "4 Li at 2.84 Å, 4 Ni at 2.84 Å and 6 Gd at 3.28 Å"}, "lowest_mixture_of_other_formulas": [{"formula": "LiGdSn", "space_group": "P6_3mc", "share_of_atoms": 0.429, "formation_energy_eV_per_atom": -0.725, "structure_is_from": "the Materials Project"}, {"formula": "GdNi5", "space_group": "P6/mmm", "share_of_atoms": 0.214, "formation_energy_eV_per_atom": -0.274, "structure_is_from": "the Materials Project"}, {"formula": "GdNiSn", "space_group": "Pnma", "share_of_atoms": 0.214, "formation_energy_eV_per_atom": -0.653}, {"formula": "Li3Sn", "space_group": "R-3m", "share_of_atoms": 0.143, "formation_energy_eV_per_atom": -0.432, "structure_is_from": "our own calculations"}], "energy_above_that_mixture_meV_per_atom": -1}, "notes_on_the_results": {"notes": ["The formation energy is relative to bcc Li, ferromagnetic hcp Gd, ferromagnetic fcc Ni and grey Sn.", "The relaxed crystal is itself among the listed phases, one from Alexandria."]}, "run_times": {"relaxation_and_ground_state": ["The learned potential PET-OMat, first guess at the structure, which DFT may not use (4 atoms): 11 s on 4 vCPUs (AMD EPYC).", "r²SCAN single point, 9 runs (spin-polarised): from 7 s (4 atoms, 8×8×8 k-mesh, light settings) to 39 s (16 atoms, 128 k-points, light settings) on 4 vCPUs (Intel Xeon), summing to 2.4 min.", "r²SCAN relaxation (4 atoms, 7×7×7 k-mesh, spin-polarised, 4 steps): 19 s on 4 vCPUs (Intel Xeon).", "r²SCAN single point with band energies (8 atoms, 256 k-points, bands at 100 k-points, spin-polarised): 14 s on 16 vCPUs (Intel Xeon).", "r²SCAN single point with band energies, 3 runs (8 atoms, spin-polarised): from 18 s (108 k-points, bands at 11 k-points) to 33 s (256 k-points, bands at 43 k-points) on 4 vCPUs (Intel Xeon), summing to 76 s.", "r²SCAN+SOC single point with band energies (8 atoms, 108 k-points, bands at 11 k-points): 63 s on 4 vCPUs (Intel Xeon).", "Together these used 25 vCPU-minutes."]}}